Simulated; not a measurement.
{"material": "amorphous SiO₂/largely crystalline HfO₂ with an oxide layer of 50% B and 50% P", "family": "dipole layers between amorphous silica and largely crystalline hafnia", "design": {"dopant": "P", "codopant": "B", "share": 50}, "added_cations_1e14_per_cm2": {"B": 3.63, "P": 3.63}, "method": "Learned potentials made this structure. NEP89 quenched the two films, and PET-MAD relaxed them, and then, with every mass set to 25 u, melted the middle of the stack at 5000 K, held it at 3200 K for 4.5 ps, cooled it to 1400 K in 9 ps and then to 100 K, and relaxed it. r²SCAN at 500 eV (PAW, Γ point, dipole correction) then relaxed it for up to 12 steps, towards 0.12 eV/Å. Atoms tagged 0 stayed where the potentials put them, and those tagged 2 moved as one body. The undoped stacks' and crystalline oxides' values were calculated beforehand in the DFT code, with the same PAW files. A threshold shift is the vacuum step of a blank, which is the same stack with a layer of HfO₂, less this stack's. In trials with P alone, no chain of bonds joined the silica to the hafnia in 3 of 16 cells. The shift of such a cell is that of two separate faces with the oxide between them, and not of a bonded gate stack.", "check_against_measurements": "This method missed its check: for six elements, differences between mean shifts were 0.32 V off, where 0.25 was allowed and predicting no change gives 0.44. That supports a large change's direction, and not its size. The other quantities are unchecked. No measured shift was compared for B. No measured shift was compared for P.", "limits": "There is no silicon channel, gate metal or fixed charge, and the layer was put at the interface by hand. The potentials have no explicit long-range electrostatics. PET-MAD's energies favour large dipoles more than r²SCAN's do, so it probably exaggerates differences between layers. The slab's free faces can set its gap. The melt's height is fixed by an assumed volume for each oxide, which the added thickness mostly repeats.", "note": "This is one small glass. Its step scatters from glass to glass by 0.6 to 1.2 V, depending on the layer, so only the mean of many is a prediction. A state's shares are as the DFT code divides it among the atoms, and another division would give other shares.", "zero_of_the_shifts": "The blank only adds HfO₂ to HfO₂, which should shift nothing, yet its vacuum step lies 0.26 ± 0.05 V from that of the stack with no layer, for an unknown cause. So the zero of these shifts is unsure by about that much, and those from the blank were mostly more negative than the measured ones.", "threshold_shift_of_all_cells_V": {"mean": -0.343, "standard_error": 0.113, "cells": 126, "mean_from_the_stack_with_no_layer": -0.078}, "r2SCAN": {"vacuum_step_hafnia_less_silica_eV": -0.768, "slab_gap_eV": 4.341, "highest_filled_state_shares": {"O": 0.95, "Si": 0.0, "Hf": 0.05, "B": 0.0, "P": 0.0}, "lowest_empty_state_shares": {"O": 0.4, "Si": 0.0, "Hf": 0.6, "B": 0.0, "P": 0.0}, "threshold_shift_V": -0.913, "largest_force_left_eV_per_angstrom": 0.098, "dopants": {"B": {"effective_coordination_number": 3.2, "oxygen_bond_angstrom": 1.393, "share_of_its_oxygens_on_Si": 0.31, "share_of_its_oxygens_on_Hf": 0.54}, "P": {"effective_coordination_number": 3.89, "oxygen_bond_angstrom": 1.532, "share_of_its_oxygens_on_Si": 0.2, "share_of_its_oxygens_on_Hf": 0.53}}, "Si_O_Si_bridges": 44, "oxygens_on_one_Si": 8, "O_O_bonds": 0}, "structure_from_the_learned_potentials": {"cell_angstrom": [10.5, 10.5, 30.0], "elements": "O O Si O O Si O Si Si O O O Si O O O O O O O O O O Si O O O O O Si Si O Si Si O O O O Si O O O O Si Si O Si Si Si O O Si Si O Si O O O Si O O O Si O Si O O Si O O O Si O O Hf O O O Hf O Hf O O O O O O Hf O O Hf O O O O O Hf O Hf O Hf O Hf O Hf Hf O Hf Hf Hf O Hf O O Hf O O Hf O Hf O Hf O O O O O O O O Hf Hf O Hf O O O O Hf O Hf O O O O O O O B O B P P O O B O P O O O P O B O O O O", "tags": "101110010000011110111100011001100101111000100010100000101101001000011010121221211211122112111121122211222212222121212122112212211112111222211212111111111111111111111111", "positions_angstrom": [[6.6, 7.494, 11.559], [4.267, 9.809, 9.021], [2.266, 1.548, 11.926], [8.594, 4.167, 16.147], [0.668, 1.875, 12.155], [1.011, 0.326, 6.974], [6.202, 9.382, 7.101], [7.587, 0.011, 12.121], [4.406, 6.244, 7.443], [1.91, 1.123, 5.873], [3.037, 5.492, 7.834], [6.726, 3.792, 5.413], [10.164, 8.204, 6.861], [1.193, 6.548, 10.134], [8.828, 0.627, 12.94], [1.674, 8.309, 13.238], [8.722, 2.998, 11.821], [7.624, 4.59, 7.831], [2.244, 9.17, 10.693], [6.48, 9.67, 12.987], [2.608, 0.216, 12.787], [2.65, 1.175, 10.371], [8.337, 10.475, 8.092], [10.288, 6.881, 9.403], [7.386, 8.302, 9.14], [1.818, 4.044, 9.592], [8.34, 9.426, 11.195], [5.408, 3.419, 7.695], [9.9, 5.67, 8.397], [2.659, 9.177, 12.276], [5.691, 8.272, 12.677], [10.489, 1.35, 7.68], [3.357, 1.663, 6.399], [1.722, 5.165, 10.77], [8.288, 2.269, 6.76], [9.672, 2.518, 14.279], [3.219, 2.792, 12.389], [2.142, 4.637, 13.874], [7.853, 8.004, 10.633], [9.252, 4.658, 5.909], [2.946, 2.609, 7.68], [0.332, 9.541, 6.248], [4.168, 8.586, 12.288], [2.288, 4.052, 8.009], [7.985, 3.82, 6.441], [8.599, 2.178, 9.395], [7.668, 2.559, 10.654], [4.647, 9.438, 7.48], [2.766, 10.246, 9.572], [0.233, 6.815, 6.226], [1.908, 10.267, 8.198], [6.268, 4.406, 8.684], [8.918, 1.454, 7.998], [4.84, 5.424, 6.077], [9.832, 3.778, 15.247], [10.433, 8.205, 8.476], [3.179, 5.267, 11.516], [6.609, 3.714, 10.133], [7.622, 9.087, 7.755], [9.123, 7.005, 10.539], [4.16, 0.255, 6.627], [5.475, 5.844, 8.651], [9.649, 2.014, 12.759], [4.175, 7.852, 7.233], [10.364, 5.351, 6.865], [8.543, 8.26, 6.702], [1.026, 4.237, 7.008], [3.373, 4.336, 12.847], [4.75, 4.851, 13.607], [4.233, 2.712, 5.483], [6.91, 1.226, 11.243], [5.255, 3.833, 6.098], [5.608, 9.471, 18.936], [6.77, 0.85, 24.526], [9.854, 1.002, 18.991], [6.774, 4.349, 24.536], [1.519, 0.847, 24.527], [0.099, 9.54, 19.255], [2.815, 9.59, 24.158], [1.42, 8.827, 17.177], [4.545, 7.769, 19.21], [9.54, 2.597, 22.767], [8.175, 0.233, 19.468], [6.073, 3.794, 18.057], [2.898, 9.948, 18.669], [9.212, 7.849, 24.579], [6.818, 6.096, 22.575], [4.601, 4.432, 19.281], [8.52, 4.684, 20.703], [6.815, 9.599, 22.569], [1.839, 6.141, 20.407], [0.428, 1.026, 20.778], [3.368, 6.044, 18.861], [3.566, 8.091, 17.361], [6.82, 2.606, 22.573], [5.649, 4.672, 20.886], [9.744, 7.638, 19.031], [1.567, 6.093, 22.575], [2.817, 2.593, 24.16], [6.771, 7.85, 24.528], [6.945, 9.604, 20.479], [9.34, 2.906, 19.356], [8.067, 9.596, 24.153], [4.287, 9.592, 22.767], [0.153, 0.847, 23.053], [8.068, 2.595, 24.157], [2.929, 0.728, 20.767], [8.068, 6.096, 24.16], [2.816, 6.091, 24.162], [0.152, 7.846, 23.054], [3.96, 7.843, 24.585], [4.438, 0.719, 19.334], [3.965, 4.342, 24.587], [4.754, 1.174, 17.355], [5.401, 7.844, 23.057], [2.934, 7.921, 20.499], [4.29, 6.094, 22.774], [7.238, 5.078, 17.255], [1.519, 7.843, 24.53], [0.156, 4.347, 23.057], [2.867, 4.429, 20.73], [1.679, 9.597, 20.467], [9.212, 0.844, 24.578], [9.539, 9.597, 22.761], [5.886, 6.293, 18.754], [3.96, 0.838, 24.58], [1.57, 2.603, 22.573], [8.211, 7.929, 20.355], [0.336, 4.191, 20.754], [5.675, 0.683, 20.905], [2.31, 6.512, 16.948], [5.406, 4.346, 23.061], [1.326, 2.391, 18.468], [2.031, 2.594, 20.529], [3.791, 2.611, 19.351], [4.292, 2.596, 22.773], [1.566, 9.594, 22.571], [9.215, 4.344, 24.581], [5.401, 0.844, 23.055], [0.874, 6.443, 18.556], [7.167, 6.094, 20.458], [1.523, 4.346, 24.535], [5.699, 7.789, 20.936], [9.54, 6.096, 22.771], [6.285, 5.55, 15.517], [0.326, 9.242, 15.008], [2.442, 4.372, 17.255], [10.278, 0.312, 16.955], [1.15, 8.187, 14.505], [0.457, 3.264, 16.333], [0.881, 4.84, 13.365], [5.076, 5.948, 14.705], [0.081, 9.376, 16.562], [4.489, 1.344, 14.815], [8.419, 6.127, 18.503], [2.809, 9.342, 17.346], [9.531, 8.388, 17.065], [1.74, 3.036, 17.125], [0.401, 7.652, 20.879], [3.142, 10.165, 16.209], [10.352, 4.96, 14.26], [3.899, 1.035, 16.107], [1.376, 7.116, 15.287], [9.521, 3.908, 20.244], [5.521, 7.247, 13.962], [3.881, 6.128, 15.592], [0.673, 4.84, 12.004], [2.601, 2.066, 16.302]]}, "structure_after_r2SCAN": {"cell_angstrom": [10.5, 10.5, 30.0], "elements": "O O Si O O Si O Si Si O O O Si O O O O O O O O O O Si O O O O O Si Si O Si Si O O O O Si O O O O Si Si O Si Si Si O O Si Si O Si O O O Si O O O Si O Si O O Si O O O Si O O Hf O O O Hf O Hf O O O O O O Hf O O Hf O O O O O Hf O Hf O Hf O Hf O Hf Hf O Hf Hf Hf O Hf O O Hf O O Hf O Hf O Hf O O O O O O O O Hf Hf O Hf O O O O Hf O Hf O O O O O O O B O B P P O O B O P O O O P O B O O O O", "tags": "101110010000011110111100011001100101111000100010100000101101001000011010121221211211122112111121122211222212222121212122112212211112111222211212111111111111111111111111", "positions_angstrom": [[6.688, 7.597, 11.544], [4.267, 9.809, 9.021], [2.396, 1.67, 11.842], [8.966, 4.335, 16.1], [0.802, 2.006, 12.026], [1.011, 0.326, 6.974], [6.202, 9.382, 7.101], [7.744, 0.113, 12.115], [4.406, 6.244, 7.443], [1.91, 1.123, 5.873], [3.037, 5.492, 7.834], [6.726, 3.792, 5.413], [10.164, 8.204, 6.861], [1.24, 6.583, 10.055], [9.018, 0.748, 12.867], [1.905, 8.343, 13.13], [8.826, 3.113, 11.762], [7.624, 4.59, 7.831], [2.29, 9.245, 10.672], [6.683, 9.761, 13.018], [2.714, 0.346, 12.727], [2.754, 1.248, 10.297], [8.337, 10.475, 8.092], [10.288, 6.881, 9.403], [7.386, 8.302, 9.14], [1.849, 4.05, 9.588], [8.432, 9.527, 11.13], [5.408, 3.419, 7.695], [9.9, 5.67, 8.397], [2.806, 9.312, 12.211], [5.829, 8.429, 12.643], [10.489, 1.35, 7.68], [3.357, 1.663, 6.399], [1.83, 5.233, 10.703], [8.288, 2.269, 6.76], [9.916, 2.695, 14.169], [3.36, 2.916, 12.279], [2.385, 4.818, 13.773], [7.928, 8.088, 10.62], [9.252, 4.658, 5.909], [2.946, 2.609, 7.68], [0.332, 9.541, 6.248], [4.346, 8.82, 12.199], [2.288, 4.052, 8.009], [7.985, 3.82, 6.441], [8.599, 2.178, 9.395], [7.723, 2.631, 10.663], [4.647, 9.438, 7.48], [2.793, 10.3, 9.546], [0.233, 6.815, 6.226], [1.908, 10.267, 8.198], [6.268, 4.406, 8.684], [8.918, 1.454, 7.998], [4.84, 5.424, 6.077], [10.154, 3.927, 15.159], [10.433, 8.205, 8.476], [3.321, 5.367, 11.374], [6.632, 3.751, 10.137], [7.622, 9.087, 7.755], [9.165, 7.048, 10.558], [4.16, 0.255, 6.627], [5.475, 5.844, 8.651], [9.806, 2.154, 12.67], [4.175, 7.852, 7.233], [10.364, 5.351, 6.865], [8.543, 8.26, 6.702], [1.026, 4.237, 7.008], [3.572, 4.463, 12.718], [4.978, 4.984, 13.438], [4.233, 2.712, 5.483], [6.99, 1.312, 11.29], [5.255, 3.833, 6.098], [6.146, 9.834, 18.673], [7.385, 1.236, 24.286], [10.393, 1.356, 18.777], [7.388, 4.735, 24.296], [2.134, 1.234, 24.286], [0.649, 9.906, 19.045], [3.429, 9.976, 23.917], [1.898, 9.146, 16.961], [5.075, 8.143, 18.936], [10.155, 2.984, 22.527], [8.714, 0.567, 19.21], [6.603, 4.121, 17.908], [3.447, 10.278, 18.405], [9.826, 8.236, 24.338], [7.433, 6.482, 22.334], [5.129, 4.794, 19.098], [9.117, 5.086, 20.478], [7.43, 9.985, 22.329], [2.403, 6.499, 20.203], [0.999, 1.381, 20.56], [3.887, 6.386, 18.636], [4.046, 8.403, 17.081], [7.434, 2.992, 22.332], [6.225, 5.054, 20.661], [10.257, 8.003, 18.864], [2.182, 6.48, 22.334], [3.432, 2.979, 23.92], [7.386, 8.237, 24.287], [7.469, 9.974, 20.232], [9.91, 3.257, 19.166], [8.681, 9.982, 23.912], [4.902, 9.978, 22.527], [0.768, 1.233, 22.812], [8.682, 2.982, 23.916], [3.501, 1.09, 20.501], [8.682, 6.482, 23.919], [3.43, 6.477, 23.922], [0.767, 8.232, 22.813], [4.575, 8.23, 24.344], [4.983, 1.087, 19.059], [4.58, 4.728, 24.346], [5.233, 1.492, 17.048], [6.016, 8.23, 22.816], [3.494, 8.289, 20.239], [4.904, 6.48, 22.533], [7.671, 5.432, 17.066], [2.133, 8.229, 24.289], [0.771, 4.733, 22.817], [3.444, 4.783, 20.521], [2.247, 9.968, 20.226], [9.826, 1.23, 24.338], [10.153, 9.984, 22.521], [6.395, 6.648, 18.487], [4.574, 1.224, 24.34], [2.184, 2.989, 22.333], [8.758, 8.299, 20.175], [0.923, 4.559, 20.515], [6.23, 1.059, 20.636], [2.72, 6.812, 16.819], [6.021, 4.732, 22.82], [1.858, 2.577, 18.241], [2.591, 2.946, 20.293], [4.32, 2.976, 19.08], [4.906, 2.982, 22.533], [2.18, 9.98, 22.33], [9.83, 4.731, 24.34], [6.016, 1.23, 22.814], [1.356, 6.778, 18.41], [7.726, 6.459, 20.216], [2.137, 4.732, 24.295], [6.24, 8.159, 20.668], [10.154, 6.482, 22.53], [6.637, 5.655, 15.267], [0.696, 9.465, 14.844], [2.738, 4.674, 17.131], [10.779, 0.648, 16.726], [1.418, 8.321, 14.407], [0.852, 3.404, 16.149], [1.108, 5.003, 13.306], [5.355, 6.034, 14.566], [0.537, 9.696, 16.392], [4.915, 1.624, 14.506], [8.913, 6.492, 18.292], [3.302, 9.663, 17.091], [9.972, 8.75, 16.937], [2.173, 3.296, 16.91], [0.978, 8.036, 20.665], [3.576, 10.501, 15.948], [10.606, 5.157, 14.211], [4.351, 1.356, 15.82], [1.632, 7.276, 15.216], [10.098, 4.283, 20.022], [5.64, 7.407, 13.901], [4.214, 6.165, 15.522], [0.833, 4.927, 11.966], [3.106, 2.447, 16.026]]}, "run_times": ["melt and quench of 2 cells with the learned potential PET-MAD, 64 runs (168 atoms): 2,124 to 6,098 s each on 4 vCPUs (AMD EPYC, Intel Xeon).", "r²SCAN relaxation, 128 runs (168 atoms): 118 to 1,279 s each on 16 vCPUs (AMD EPYC, Intel Xeon).", "HSE06 single point, 4 runs (168 atoms): 417 to 1,063 s each on 16 vCPUs (AMD EPYC, Intel Xeon)."]}